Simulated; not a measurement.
{"formula": "V6Fe7", "space_group": "R-3m", "property": "magnetic ground state among collinear orders", "method": {"name": "r²SCAN", "program": "dft", "known_error": "On metals of V to Ni other than oxides and halides in our tests, it told rightly whether a magnet has a net moment or is an antiferromagnet in 82 of 96, made strong magnets' net moments 14% too large on average, and gave moments to 13 of 22 that have no magnetic order. Its competing phases and elements may have used any of our builds. Put on one zero, their energies agreed within 0.13 meV per atom in nine of ten, but about one magnetic run in fifty ended in another state."}, "notes": ["The moments are spins alone, and a site's is that within a sphere whose radius is about 0.4 of its atom's shortest bond.", "A label such as V1 counts that element's sites, in the structure's order.", "Moments that are too large can reverse the polarisation's sign, as they do in iron.", "r²SCAN puts the magnetic metals Cr, Fe and Co too low in energy beside many of their compounds, so one that has been made can seem unstable, most of all where that element is among its competing phases.", "In our tests r²SCAN made most magnetic metals' net moments too large, a few by over half. A weak moment can be several times too large, and even a large one may not be real.", "r²SCAN's large moments on V made several metals' volumes over 5% too large in our tests."], "caution": "Some of these results are doubtful; see the notes after them.", "values": {"magnetic_order": "ferrimagnetic", "kind_of_order_is_decided_in_this_method": true, "net_moment_μB_per_formula_unit": 7.89, "magnetisation_T": 0.57, "site_moments_μB": {"V1": -0.76, "V2": -1.65, "V3": -0.22, "Fe1": 2.28, "Fe2": 2.08}, "spin_polarisation_at_fermi_level_percent": -24, "list_of_orders": [{"order": "the ground state's order (spins opposed in none of the Fe1–Fe2 pairs at 2.38 Å, all of the Fe2–V2 pairs at 2.73 Å and none of the Fe2–Fe2 pairs at 4.51 Å)", "energy_meV_per_magnetic_atom": -11.7}, {"order": "parallel spins on Fe1 and Fe2 with V1 and V3 opposed (0.4 μB on V)", "energy_meV_per_magnetic_atom": 0}, {"order": "spins opposed in none of the Fe1–Fe2 pairs at 2.38 Å and all of the Fe2–Fe2 pairs at 4.51 Å (0.1 μB on V)", "energy_meV_per_magnetic_atom": 3.2}]}, "structure": {"cell": {"a": 4.694, "c": 25.188}, "sites": [["V", "6c", 0, 0, 0.1675], ["V", "6c", 0, 0, 0.3516], ["V", "6c", 0, 0, 0.4557], ["Fe", "3a", 0, 0, 0], ["Fe", "18h", 0.1661, 0.8339, 0.7439]], "relaxed_in": "r²SCAN", "starting_structure": "a calculated one, made by putting other elements into a structure from the Materials Project or the Crystallography Open Database and relaxing it with the learned potential PET-OMat"}, "ground_state": {"method": "r²SCAN", "program": "dft", "energy_above_hull_meV_per_atom": 126}, "notes_on_the_results": {"notes": ["By their coarse meshes of k-points, the list's energies can be several meV off.", "The polarisation is averaged over about 0.1 eV, and is negative since it favours the minority spin.", "Spins are parallel out to 2.37 Å, and opposed in all of the Fe2–V1 pairs at 2.61 Å and in all at 2.65 Å. That leaves out the V atoms with smaller moments.", "This is the lowest state found from 26 collinear starts. The list's distances and energies, per magnetic atom, are from rougher runs with fewer k-points, on the structure relaxed from parallel spins. With the two compared states relaxed and with the full k-points, this state lies 12.7 meV per magnetic atom below the state whose large Fe spins are parallel. The list leaves out further states, from +14.1 up. The atoms that count as magnetic here are 2/3 of the V and all of the Fe."]}}